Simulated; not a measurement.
{"formula": "Y2Te2Se", "space_group": "Ibam", "property": "band gap", "method": {"name": "HSE06, without phonons or spin–orbit coupling, but for the values that name the coupling", "program": "dft", "known_error": "In our tests on 27 semiconductors to which it gave under 1 eV, HSE06 missed the measured gap by 0.2 eV on average."}, "notes": ["The change that spin–orbit coupling makes to the gap is from HSE06 made self-consistent with it.", "In our tests on 16 gaps under 4 eV, HSE06 with the coupling was 0.2 eV narrower than measured on average, and it can be 1 eV narrower in an ionic crystal.", "Coordinates of k are in the reciprocal axes of the conventional cell."], "structure": {"cell": {"a": 8.115, "b": 11.53, "c": 6.517}, "sites": [["Y", "8j", 0.2433, 0.1024, 0], ["Te", "8j", 0.126, 0.3519, 0], ["Se", "4a", 0, 0, 0.25]], "relaxed_in": "r²SCAN+rVV10", "starting_structure": "a calculated one from the Alexandria database"}, "values": {"band_gap_eV": 0.39, "gap_type": "indirect", "valence_top_at": "Γ", "conduction_bottom_at": "zone-boundary point k = (0, 1, 0)", "least_direct_gap_eV": 0.77, "least_direct_gap_at": "zone-boundary point k = (0, 1, 0)", "band_gap_with_spin_orbit_eV": 0.31, "least_direct_gap_with_spin_orbit_eV": 0.76}, "ground_state": {"method": "r²SCAN+rVV10", "program": "dft", "energy_above_hull_meV_per_atom": 88, "band_gap_eV": 0.07, "band_gap_with_spin_orbit_eV": 0.0, "magnetic_order": "none"}, "run_times": {"this_property": ["HSE06 single point with band energies, 5 runs (10 atoms): from 18 s (3×3×3 k-mesh, bands at 4 k-points) to 23 s (48 k-points, bands at 4 k-points) on 16 vCPUs (AMD EPYC), summing to 1.7 min.", "HSE06 single point (10 atoms, 32 k-points): 14 s on 16 vCPUs (AMD EPYC).", "HSE06+SOC single point (10 atoms, 32 k-points): 2.0 min on 16 vCPUs (AMD EPYC).", "HSE06+SOC single point with band energies (10 atoms, 32 k-points, bands at 5 k-points): 2.0 min on 32 vCPUs (AMD EPYC).", "Together these used 2.1 vCPU-hours."]}}